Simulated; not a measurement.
{"formula": "Ba4Zr3TiO12", "space_group": "I4mm", "property": "band gap under pressure", "method": {"name": "r²SCAN, from cells of slightly less and more volume with the shape and atoms relaxed, at 0 K", "program": "dft", "known_error": "In our tests of r²SCAN on nine mostly stiff crystals without moments, the gap's dE/d ln V was on average 1.0 eV from the measured one and its dE/dP 7 meV per GPa, though a soft crystal's error per GPa can be many times that."}, "notes": ["The remaining notes are on the crystal's structure and ground state.", "In a wide-gap oxide of Ti, V, Nb, Ta, Mo or W, the gap in r²SCAN is typically 0 to 15% below the measured edge of absorption, by our tests."], "caution": "Some of these results are doubtful; see the notes after them.", "values": {"gap_slope_with_pressure_meV_per_GPa": 14.4, "gap_slope_with_log_volume_eV": -2.23, "least_direct_gap_slope_with_log_volume_eV": null, "hydrostatic_bulk_modulus_GPa": 154}, "structure": {"cell": {"a": 8.302, "c": 8.323}, "sites": [["Ba", "8c", 0.2495, 0.2495, 0], ["Zr", "2a", 0, 0, 0.2465], ["Zr", "4b", 0, 0.5, 0.2521], ["Ti", "2a", 0, 0, 0.7446], ["O", "2a", 0, 0, -0.0012], ["O", "2a", 0, 0, 0.5141], ["O", "4b", 0, 0.5, 0.0032], ["O", "8d", 0.2421, 0, 0.7533], ["O", "8d", 0.25, 0, 0.2558]], "relaxed_in": "r²SCAN", "starting_structure": "an ordered model of a disordered alloy, made by putting other elements into a structure from the Materials Project or the Crystallography Open Database and relaxing it with the learned potential PET-OMat"}, "ground_state": {"method": "r²SCAN", "program": "dft", "energy_above_hull_meV_per_atom": 10, "band_gap_eV": 3.1, "magnetic_order": "none"}, "notes_on_the_results": {"notes": ["With 2% less and more volume (steps of 0.02 in ln V), and the shape and atoms relaxed, the pressure changes by +3.27 and −2.90 GPa, which is a bulk modulus of 154 GPa. Each 1% of volume changes a by 0.29% and c by 0.43%.", "The r²SCAN gap changes by +45 meV when squeezed and by −44 meV when stretched, so dE/d ln V is −2.23 eV and dE/dP is 14.4 meV per GPa.", "The least direct gap is given no slope, since the cell folds the bands of a smaller one.", "Its elastic constants didn't settle whether the structure is mechanically stable, and these results are for it with its symmetry kept."]}, "run_times": {"this_property": ["r²SCAN relaxation in a fixed cell, 7 runs (20 atoms, 192 k-points): from 13 s (1 step) to 63 s (8 steps) on 16 vCPUs, summing to 3.6 min.", "r²SCAN single point with band energies, 3 runs (20 atoms, 32 k-points, bands at 13 k-points): 16 to 17 s each on 4 vCPUs (AMD EPYC), summing to 50 s.", "Together these used 61 vCPU-minutes."]}}